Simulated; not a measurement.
{"formula": "Tl3SbS3", "space_group": "R3m", "property": "self-trapping of a carrier as a small polaron", "of": {"carrier": "hole"}, "method": {"name": "r²SCAN+rVV10 supercell at one k-point, searched from several distortions in PBEsol, with the carrier's self-interaction avoided by taking its energy from an orbital of the distorted, neutral cell and its forces from a run with a twentieth of it, and corrected for the cell's size", "program": "VASP 6.6.1, with our DFT code for the permittivities, and pydefect 0.10.1 for the correction", "known_error": "In 34 cases in oxides and halides, of which only three were free holes, it agreed with measurement on whether a carrier traps itself."}, "notes": ["A starting distortion around a single atom was calculated for S and Tl, and for no other element.", "The values leave out spin–orbit coupling.", "The remaining notes are on the crystal's structure and ground state.", "The gap in r²SCAN+rVV10 is typically 20 to 30% too narrow, by our tests.", "With spin–orbit coupling a gap in r²SCAN+rVV10 is usually too narrow, so it needn't be nearer the real one than the gap without."], "structure": {"cell": {"a": 9.525, "c": 7.39}, "sites": [["Tl", "9b", 0.128, 0.872, 0], ["Sb", "3a", 0, 0, 0.5694], ["S", "9b", 0.13, 0.87, 0.411]], "relaxed_in": "r²SCAN+rVV10", "starting_structure": "a calculated one from the Materials Project"}, "values": {"trapping_energy_eV": 0.0}, "ground_state": {"method": "r²SCAN+rVV10", "program": "our DFT code", "energy_above_hull_meV_per_atom": 0, "magnetic_order": "none"}, "notes_on_the_results": {"notes": ["The supercell has 56 atoms, and its images lie 12.1 Å apart. In that cell, at one mean-value k-point, away from Γ, VASP relaxed three starting distortions with PBEsol, and then with r²SCAN+rVV10 the lowest that stayed localised and the likeliest that didn't. In r²SCAN+rVV10, at that k-point, the undistorted cell's highest filled orbital is 61% on S and 38% on Tl, counting only what lies within spheres about the atoms.", "No self-trapped hole was found. Held on a pair of S that were 3.71 Å apart, it costs 0.38 eV more than a free hole at the valence-band top, and is on the verge of spreading out. So the trapping energy is given as 0. A large polaron, wider than the cell, isn't ruled out."]}, "run_times": {"this_property": ["Our DFT code, r²SCAN single point, 2 runs (7 atoms): 7 s (54 k-points) and 9 s (6×6×6 k-mesh) on 4 vCPUs (AMD EPYC).", "Our DFT code, r²SCAN single point with band energies, 3 runs (7 atoms, 54 k-points): from 7 s (bands at 12 k-points) to 13 s (bands at 62 k-points) on 4 vCPUs (AMD EPYC), summing to 32 s.", "Our DFT code, r²SCAN DFPT Γ-point phonons, permittivity and Born charges with their ground state (7 atoms, 100 k-points, further k-points of its own for the field's response): 26 s on 16 vCPUs (AMD EPYC).", "pydefect, finite-size charge corrections, 2 runs: 2 to 5 s each on 4 vCPUs (AMD EPYC)."]}}